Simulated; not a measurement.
{"formula": "La4PtPSe2", "space_group": "P2/m", "property": "plasma frequency and Fermi velocity", "method": {"name": "r²SCAN+rVV10", "program": "The DFT code and BoltzTraP2 26.3.1", "known_error": "In our tests on 28 metals, its plasma frequencies missed the measured ones by 13% in the median and were mostly too high, most of all in the magnets Fe and FeSn, at 1.7 and 2.6 times the measured."}, "notes": ["BoltzTraP2 interpolated the bands from 5083 irreducible k-points. The sums over the Fermi surface are at 300 K, without spin–orbit coupling. The plasma frequency is Drude's, unscreened. All electrons are taken to have one mean free path λ, which isn't calculated. Correlations that make electrons heavier are left out."], "structure": {"cell": {"a": 7.495, "b": 4.218, "c": 7.531, "beta": 109.62}, "sites": [["La", "2m", 0.2605, 0, 0.7591], ["La", "2n", 0.2405, 0.5, 0.2308], ["Pt", "1a", 0, 0, 0], ["P", "1e", 0.5, 0.5, 0], ["Se", "1f", 0, 0.5, 0.5], ["Se", "1g", 0.5, 0, 0.5]], "relaxed_in": "r²SCAN+rVV10", "starting_structure": "a calculated one from the Alexandria database"}, "values": {"plasma_frequency_eV": 2.33, "rms_fermi_velocity_1e5_m_per_s": 2.87, "resistivity_times_mean_free_path_1e-16_ohm_m2": 27.4, "lowest_plasma_frequency_eV": 1.8, "highest_plasma_frequency_eV": 2.85, "resistivity_times_mean_free_path_along_best_axis_1e-16_ohm_m2": 18.8, "resistivity_times_mean_free_path_along_worst_axis_1e-16_ohm_m2": 42.5}, "ground_state": {"method": "r²SCAN+rVV10", "program": "dft", "energy_above_hull_meV_per_atom": 73, "magnetic_order": "none"}, "notes_on_the_results": {"notes": ["The plasma frequency is 2.85 eV along b, 2.23 at 3° from [101] and 1.80 at 3° from [10−1], with a root mean square of 2.33. On their own k-mesh, these sums have 0.71 states per eV and atom at the Fermi level.", "The resistivity times λ is 18.8 × 10⁻¹⁶ Ω m² along b, 30.4 at 6° from [101] and 42.5 at 6° from [10−1], with a harmonic mean of 27.4."]}, "run_times": {"this_property": ["r²SCAN+rVV10 single point with band energies, 11 runs (8 atoms, 224 k-points): from 13 s (bands at 100 k-points) to 48 s (bands at 1,694 k-points) on 16 vCPUs (AMD EPYC), summing to 5.0 min.", "BoltzTraP2, band interpolation and Boltzmann transport, 4 runs (8 atoms, 3 bands): from 2 s (100 irreducible k-points) to 15 s (1,887 irreducible k-points) on 4 vCPUs (AMD EPYC), summing to 23 s.", "BoltzTraP2, band interpolation and Boltzmann transport (8 atoms, 3 bands, 5,083 irreducible k-points): 95 s on 32 vCPUs (AMD EPYC).", "Together these used 2.2 vCPU-hours."]}}